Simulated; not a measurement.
{"property": "how strain changes a hop's barrier", "host": "diamond", "formula": "C", "defect": "an interstitial N", "symbol": "N_i", "method": "Plane-wave PAW DFT, in a supercell of 256 sites with one k-point away from Γ, Gaussian smearing of 0.01 eV and no symmetry, at 0 K and without vibrations, dispersion or spin–orbit coupling. The starts are the lowest form and the highest saddle of the lowest path for long-range travel that a search with elastic bands had found in r²SCAN, without strain and with an older build. r²SCAN relaxed the atoms to 0.005 eV/Å without strain, and to 0.01 at each strain of the series. The saddle, to twice those forces, came from a minimum-mode search that tested its curvature and order once but not its ends, and was mostly followed by relaxations across that mode and our own Newton steps along it. HSE06 and PBEsol each moved the atoms again, without strain. Each method has its own lattice and elastic constants, and its cutoff's middle is 570 eV in r²SCAN, 510 eV in HSE06 and 510 eV in PBEsol. Each relaxed cell was searched for lower electronic states, with an open shell's net spin held. A strained one starts from the unstrained structure and magnetic order, so another form may come lower under strain. Dipoles come from the stress less the perfect supercell's, averaged over the defect's own symmetry.", "known_error": "This kind missed its check against measurements. The main methods missed five measured migration volumes, all small, by 93% of their mean size on average. Only one was in a host with a gap, germanium, where r²SCAN has the right sign but over twice the size. No saddle's anisotropy was checked. A migration volume can depend on the supercell's size, mostly in oxides and Ge. In r²SCAN a larger supercell changed 13 of 77 migration volumes by over 10% and 0.5 Å³, with a median of 19% among those. Ten of them were among the 32 in oxides, and two among the five in Ge.", "definitions": "Strain and stress are positive in tension. The conventional cell's a lies along x and its b in the plane of x and y, and tensors are listed as xx, yy, zz, yz, xz and xy. The elastic dipole is minus the formation energy's slope in the strain, with the atoms' chemical potentials fixed. The relaxation volume is that energy's slope in the pressure, where 1 Å³ is 6.24 meV/GPa. It's the crystal's change of volume at a fixed number of sites. An atom's listed neighbours are only its nearest, and may leave out bonds that are over about a tenth longer. The barrier is the saddle's energy over the lowest form's, which needn't lie beside it, and leaves out the defect's formation. The migration dipole is the saddle's less the mean over the lowest form's orientations, and a positive migration volume means that pressure raises the barrier. Under biaxial strain the crystal is a film on the named plane with a free face, and under uniaxial stress a bar along the named direction with free sides, both by linear elasticity. Slopes are for the printed orientation under each equivalent plane or direction. The series takes at each sign the one that lowers the energy most, as if the defect could turn, and does so for the form and the saddle separately, so it gives the easiest copy of this hop, which needn't be enough for long-range travel. The barrier's slopes hold only while a strain splits the lowest form's orientations by less than kT.", "notes": ["This charge needn't be the stable one at a given Fermi level."], "host_crystal": {"space_group": "Fd-3m", "a_b_c_Å": {"r²SCAN": [3.56, 3.56, 3.56], "HSE06": [3.546, 3.546, 3.546], "PBEsol": [3.554, 3.554, 3.554]}, "volume_per_atom_Å3": {"r²SCAN": 5.64, "HSE06": 5.57, "PBEsol": 5.61}, "bulk_modulus_GPa": {"r²SCAN": 451, "HSE06": 470, "PBEsol": 450}, "elastic_constants_in_r²SCAN_GPa": {"C11": 1114, "C12": 120, "C44": 588}, "band_gap_eV": {"r²SCAN": 4.36, "HSE06": 5.33, "PBEsol": 4.03}, "gap_under_pressure_meV_per_GPa": {"r²SCAN": 5.2, "HSE06": 5.3, "PBEsol": 5.0}}, "lowest_form": {"charge": 0, "net_spin_μB": 1, "structure_in_r²SCAN": {"point_group_within_0.04_Å": "mm2", "in_words": "One N has 3 C at 1.27 to 1.38 Å, and lies 0.65 Å from a site of C, which in the perfect crystal has 4 neighbours at a mean 1.54 Å. One C has 1 N at 1.27 Å and 2 C at 1.41 Å, and lies 0.61 Å from a site of C, which in the perfect crystal has 4 neighbours at a mean 1.54 Å. The largest moments, in μB, are 0.50 on C.", "nearest_atoms_Å": ["C 0.00 0.63 0.00", "N 0.00 -0.63 0.00", "C 0.92 -1.11 0.92", "C -0.92 -1.11 -0.92", "C 0.94 1.14 -0.94", "C -0.94 1.14 0.94"]}, "Bader_charges_and_volumes_in_r²SCAN": "N -1.56 e and 6.9 Å³; C +0.54 e and 4.7 Å³", "elastic_dipole_eV": {"r²SCAN": [12.5, 60.0, 12.5, 0.0, -0.9, 0.0], "HSE06": [12.8, 59.7, 12.8, 0.0, -1.0, 0.0], "PBEsol": [12.5, 57.2, 12.5, 0.0, -0.9, 0.0]}, "relaxation_volume_Å3": {"r²SCAN": 10.1, "HSE06": 9.7, "PBEsol": 9.7}}, "saddle": {"charge": 0, "net_spin_μB": 1, "structure_in_r²SCAN": {"point_group_within_0.04_Å": "1", "in_words": "One N lies between the sites, with 2 C at 1.26 to 1.31 Å. One C has 1 N at 1.26 Å and 2 C at 1.45 to 1.47 Å, and lies 0.48 Å from a site of C, which in the perfect crystal has 4 neighbours at a mean 1.54 Å. The host's other largest moves are C by 0.34 Å. The largest moments, in μB, are 0.34 on N and 0.22 on C.", "nearest_atoms_Å": ["C -0.56 0.27 -0.10", "N 0.56 -0.27 0.10", "C 0.99 -0.95 1.13", "C -1.17 1.04 0.96", "C -1.22 -0.76 -0.92"]}, "Bader_charges_and_volumes_in_r²SCAN": "N -1.40 e and 6.8 Å³; C +0.56 e and 4.6 Å³", "elastic_dipole_eV": {"r²SCAN": [42.0, 20.3, 23.4, -10.5, 13.1, -15.3], "HSE06": [41.8, 20.3, 23.4, -10.3, 13.3, -15.5], "PBEsol": [39.8, 19.8, 23.0, -10.1, 12.6, -15.1]}, "relaxation_volume_Å3": {"r²SCAN": 10.1, "HSE06": 9.7, "PBEsol": 9.8}}, "hop": {"largest_moves_between_its_ends": "N by (0.0, -0.6, 0.1) Å", "barrier_eV": {"r²SCAN": 1.92, "HSE06": 1.94, "PBEsol": 1.7}, "migration_dipole_eV": {"r²SCAN": [13.7, -8.0, -5.0, -10.5, 13.1, -15.3], "HSE06": [13.4, -8.1, -5.0, -10.3, 13.3, -15.5], "PBEsol": [12.4, -7.6, -4.4, -10.1, 12.6, -15.1]}, "migration_volume_Å3": {"r²SCAN": 0.1, "HSE06": 0.0, "PBEsol": 0.0}, "slopes_of_the_barrier": {"meV_per_%_of_biaxial_strain": {"(0 0 1)": {"r²SCAN": -67, "HSE06": -65, "PBEsol": -59}, "(0 1 0)": {"r²SCAN": -105, "HSE06": -103, "PBEsol": -100}, "(1 0 0)": {"r²SCAN": 160, "HSE06": 164, "PBEsol": 153}}, "meV_per_%_of_strain_under_uniaxial_stress": {"[1 1 0]": {"r²SCAN": 122, "HSE06": 124, "PBEsol": 123}, "[1 -1 0]": {"r²SCAN": -189, "HSE06": -188, "PBEsol": -181}, "[1 0 -1]": {"r²SCAN": 81, "HSE06": 84, "PBEsol": 78}, "[0 1 1]": {"r²SCAN": 185, "HSE06": 186, "PBEsol": 178}, "[1 0 1]": {"r²SCAN": -184, "HSE06": -186, "PBEsol": -177}, "[0 1 -1]": {"r²SCAN": -28, "HSE06": -23, "PBEsol": -27}}}, "classical_rates_with_an_assumed_prefactor_of_1e13_per_s": {"at_400_°C": {"log10_of_hops_per_s": {"r²SCAN": -1.4, "HSE06": -1.5, "PBEsol": 0.3}, "factor_at_1_GPa_of_pressure": {"r²SCAN": 0.99, "HSE06": 1.0, "PBEsol": 1.0}, "range_of_the_methods_in_decades": 1.8}, "at_1000_°C": {"log10_of_hops_per_s": {"r²SCAN": 5.4, "HSE06": 5.3, "PBEsol": 6.3}, "factor_at_1_GPa_of_pressure": {"r²SCAN": 1.0, "HSE06": 1.0, "PBEsol": 1.0}, "range_of_the_methods_in_decades": 0.9}}}, "agreement_of_the_methods": "Each of the defect's volumes and slopes has 3 methods. Of the 11 that aren't close to zero, they agree on every sign, and their range is a median 5% of the largest size.", "series_in_r²SCAN": {"hydrostatic_pressure": {"volume_change_%": [-1.5, 0.0, 1.5], "pressure_GPa": [6.98, 0.0, -6.57], "lowest_form": {"change_in_formation_energy_meV": [430, 0, -419], "mean_distance_from_N_to_its_3_nearest_C_Å": [1.34, 1.344, 1.349]}, "saddle": {"change_in_formation_energy_meV": [434, 0, -423], "mean_distance_from_N_to_its_2_nearest_C_Å": [1.283, 1.287, 1.29]}, "barrier_eV": [1.925, 1.922, 1.918]}, "biaxial_strain_on_(0 0 1)_unless_another_is_named": {"strain_%": [-2.0, -1.0, 0.0, 1.0, 2.0], "stress_GPa": [-26.09, -12.55, 0.0, 11.63, 22.39], "volume_change_per_unit_strain": 1.78, "lowest_form": {"plane": ["(0 1 0)", "(0 1 0)", null, "(0 0 1)", "(0 0 1)"], "change_in_formation_energy_meV": [250, 123, 0, -690, -1364], "mean_distance_from_N_to_its_3_nearest_C_Å": [1.332, 1.338, 1.344, 1.349, 1.354]}, "saddle": {"plane": ["(1 0 0)", "(1 0 0)", null, "(0 1 0)", "(0 1 0)"], "change_in_formation_energy_meV": [738, 357, 0, -601, -1184], "mean_distance_from_N_to_its_2_nearest_C_Å": [1.274, 1.28, 1.287, 1.29, 1.294]}, "barrier_eV": [2.409, 2.156, 1.922, 2.011, 2.102]}, "uniaxial_stress_along_[1 1 0]_unless_another_is_named": {"strain_%": [-1.0, 0.0, 1.0], "stress_GPa": [-12.31, 0.0, 11.54], "volume_change_per_unit_strain": 0.88, "lowest_form": {"direction": ["[1 0 1]", null, "[1 1 0]"], "change_in_formation_energy_meV": [50, 0, -343], "mean_distance_from_N_to_its_3_nearest_C_Å": [1.339, 1.344, 1.347]}, "saddle": {"direction": ["[0 1 1]", null, "[1 -1 0]"], "change_in_formation_energy_meV": [63, 0, -432], "mean_distance_from_N_to_its_2_nearest_C_Å": [1.285, 1.287, 1.289]}, "barrier_eV": [1.935, 1.922, 1.833]}}, "run_times": ["r²SCAN relaxation and search for lower states of the perfect supercell, in the DFT code (256 atoms): 198 s on 8 vCPUs (AMD EPYC).", "r²SCAN relaxation and search for lower states, in the DFT code (257 atoms): 453 s on 8 vCPUs (AMD EPYC).", "r²SCAN relaxations and searches for lower states under strain of the perfect supercell, in the DFT code, 8 runs (256 atoms): 145 to 320 s each on 8 vCPUs (AMD EPYC).", "r²SCAN relaxations and searches for lower states under strain, in the DFT code (257 atoms): 924 s on 8 vCPUs (AMD EPYC).", "r²SCAN saddle search and search for lower states, in the DFT code (257 atoms): 1,010 s on 8 vCPUs (AMD EPYC).", "r²SCAN saddle searches and searches for lower states under strain, in the DFT code (257 atoms): 1,464 s on 8 vCPUs (AMD EPYC).", "HSE06 relaxation and search for lower states of the perfect supercell, in the DFT code (256 atoms): 982 s on 8 vCPUs (AMD EPYC).", "HSE06 relaxation and search for lower states, in the DFT code (257 atoms): 35 s on one H200.", "HSE06 saddle search and search for lower states, in the DFT code (257 atoms): 36 s on one H200.", "PBEsol relaxation and search for lower states of the perfect supercell, in the DFT code (256 atoms): 54 s on 8 vCPUs (AMD EPYC).", "PBEsol relaxation and search for lower states, in the DFT code (257 atoms): 98 s on 8 vCPUs (AMD EPYC).", "PBEsol saddle search and search for lower states, in the DFT code (257 atoms): 190 s on 8 vCPUs (AMD EPYC)."]}